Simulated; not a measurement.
{"formula": "SnTe", "space_group": "Fm-3m", "property": "the elastic constants, and the bulk, shear and Young's moduli, in a hybrid", "method": {"name": "small strains in a hybrid, starting from the crystal as relaxed in r²SCANh", "program": "dft", "run_in": "r²SCANh", "as_run": ["The DFT code strained the relaxed crystal in r²SCANh. Its stresses aren't corrected for its coarse k-mesh, since r²SCAN's gap is so narrow that a strain may close it."], "in_general": "The crystal is strained slightly along each independent direction, in the hybrid that relaxed it and its own magnetic order. Each cell's atoms are relaxed on a coarse k-mesh, and r²SCAN's change of stress on a fine one corrects for that, except in a magnetic or correlated insulator, or where a strain nearly closes r²SCAN's gap. The moduli are Hill's means at 0 K. The DFT code relaxes the crystal and each strained cell's atoms, and gives the stresses. Our own scripts combine them and fit the constants."}, "caution": "Some of these results are doubtful; see the notes after them.", "structure": {"cell": {"a": 6.37}, "sites": [["Sn", "4a", 0, 0, 0], ["Te", "4b", 0.5, 0.5, 0.5]], "relaxed_in": "r²SCANh", "starting_structure": "a measured one from the Crystallography Open Database"}, "values": {"bulk_modulus_in_GPa": 44, "shear_modulus_in_GPa": 31, "Young's_modulus_in_GPa": 75}, "notes_on_the_results": {"notes": ["The DFT code strained the relaxed crystal in r²SCANh. Its stresses aren't corrected for its coarse k-mesh, since r²SCAN's gap is so narrow that a strain may close it.", "Elastic constants in GPa (atoms relaxed under strains of about 1%): C₁₁ = 128, C₁₂ = 2.3, C₄₄ = 18.1.", "A polycrystal, by Hill's mean: bulk modulus 44.1 GPa, shear modulus 30.6 GPa, Young's modulus 74.5 GPa, Poisson's ratio 0.22. The crystal is so anisotropic that the mean is only a rough guide, since Reuss's and Voigt's bounds put the shear modulus between 25.3 and 35.9 GPa."]}, "run_times": {"this_calculation": ["r²SCANh relaxation in a fixed cell for the elastic constants, 3 runs (2 atoms, 5×5×5 k-mesh, 1 step): 8 to 24 s each on 16 vCPUs (AMD EPYC), summing to 43 s."]}}